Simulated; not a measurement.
{"step": "Al(CH3CH(CH2)CH3)(Cp)* → Al(CH3CH(CH2)CH3)* + (Cp)*", "abbreviations": {"CH3CH(CH2)CH3": "isobutyl, C4H9", "Cp": "cyclopentadienyl, C5H5"}, "face": "Ni₂Al₃(10-11)", "about": "Part of a network of reactions for the thermal atomic layer deposition of Ni2Al3 on itself. The slab was cut from the crystal at rev-vdW-DF2's lattice (a = 4.023, c = 4.895 Å), and is 8.5 Å thick, with its lowest 56% of atoms held and Al outermost. In rev-vdW-DF2 it had the lowest surface energy of 27 endings of 9 low-index faces that aren't polar, each in its smallest cell, at chemical potentials midway between those of the film's equilibria with its two neighbouring solids. In rev-vdW-DF2's tests of this slab with Cl, CO and an adatom, a finer k-mesh than the energies' moved an energy of adsorption by up to 0.01 eV (0.9%), a wider cell (where the site was the same) by 0.01 eV (0.9%), and more held layers by 0.04 eV (2.9%), where the percentages are of those energies' mean size.", "method": "Plane-wave PAW DFT in our DFT code. rev-vdW-DF2 made the structures and vibrations, from starts that learned potentials proposed, and r²SCAN+rVV10, optB88-vdW and RPBE are single points on those structures. optB88-vdW is close kin to rev-vdW-DF2, so their agreement shows little, and RPBE has no dispersion, so it binds large fragments too weakly. A star marks what is adsorbed. Each fragment is alone in its cell on a clean face, where a film that grows is crowded and rough. Energies are electronic, with no zero-point energy unless they say so. The slab is Al96Ni48, with its lowest 80 atoms held, in a cell of 1.93 nm² by 27.5 Å, with a dipole correction. Its k-mesh is 2×2 shifted for structures and 3×3 for energies, which are extrapolated from a Gaussian smearing of 0.2 eV. Each energy had a search for lower electronic states. rev-vdW-DF2's also tested for a magnet, and the other methods have spin only where it found one. Wavenumbers are with the slab held still, so by the reduced mass the stretch of a bond to one of its atoms is too low, by up to about half where that atom is much the lighter. Reactants and products are each at their lowest found, and apart, from runs that aren't among those timed here. Atoms count as bonded within 1.22 times the sum of their covalent radii plus 0.1 Å, and hollows of different stacking aren't told apart.", "search": "The learned potential PET-MAD began 32 scans, and refined the lowest, which it also tried at 24 other places. Another learned potential climbed from 32 copies of the lowest tops. DFT tried 2 of the lowest paths, and a lower one may exist. Moves between sites and conformers are taken to be faster than the step. One calculator jumped between all these structures, which is the likely cause of any warning on its trajectory's energy.", "known_errors": ["Against 15 barriers of small molecules on Ru, Rh, Ir and NiAl, derived from measurements (three are those of functionals that match molecular beams, one of them RPBE), the mean absolute error was 0.41 eV (46% of the mean size) in rev-vdW-DF2, 0.50 (55%) in r²SCAN+rVV10, 0.35 (39%) in optB88-vdW and 0.16 (18%) in RPBE. On average rev-vdW-DF2 put the 7 from the gas 0.56 eV (77%) too low, the 5 splittings on the surface 0.29 eV (31%) too low and the 3 recombinations 0.28 eV (22%) too high. In rev-vdW-DF2, 29 differences between them of over 0.2 eV (0.87 on average) were 58% off, and 86% had the right sign. So rev-vdW-DF2 missed our pass mark (0.2 eV and 25%, with differences under 50% off and 85% right in sign). RPBE met it. Trends between faces are barely tested. No measured case had a halogen, a precursor or a large ligand, or was on Mo or a silicide.", "In all 26 whole reactions that were checked against tabulated enthalpies (of metal halides, carbonyls and RuO₄), all four methods put the way from the gaseous precursor to the film too far uphill, by a mean 1.6 to 1.9 eV a molecule (47% to 57% of the mean size). Their spread doesn't show this error, and how it's shared among the steps is unknown.", "A random 162 steps were searched again on PET-MAD alone, about three times as hard and from another seed. In rev-vdW-DF2 its top was over 0.1 eV lower (about 14% of a typical barrier) in 24, and that much higher in 11. Only 10 of the lower ones were converged saddles that lead to the products, and those were at most 0.5 eV lower.", "As a test of the program alone, VASP made r²SCAN+rVV10 single points on the same structures for 1099 steps of smaller fragments without spin. Its barriers differed from our DFT code's by a mean 0.004 eV (0.6% of their mean size), and by at most 0.03."], "outcome": "On the lowest proposed path DFT found no saddle, and its start relaxed straight to the products. The top is no stationary point: DFT relaxed it with its reacting coordinates held where PET-MAD's path was highest, and with springs on any other bond within the adsorbate that was about to part. Its distances from the slab were held too, as a first relaxation slid away from that point or was otherwise unsound.", "top_above_the_reactants_eV": {"rev-vdW-DF2": 0.2, "r²SCAN+rVV10": 0.28, "optB88-vdW": 0.2, "RPBE": 0.07, "range": "0.21 eV, 112% of their mean size (0.08 eV without RPBE)"}, "reaction_energy_eV": {"rev-vdW-DF2": -0.94, "r²SCAN+rVV10": -0.91, "optB88-vdW": -0.98, "RPBE": -1.17, "range": "0.26 eV, 26% of their mean size (0.07 eV without RPBE)", "signs": "agree"}, "rates": {"about": "By transition-state theory, at kT/h over the highest in free energy of the top and the two sides, with no tunnelling, diffusion or count of equivalent paths. Where two fragments meet, a constant is per site, and is to be multiplied by both coverages. The adsorbate's atoms vibrate harmonically on a rigid slab, with imaginary modes and those under 50 cm⁻¹ raised to that, which understates the entropy of what is loosely bound.", "°C": [200, 300, 400], "forward": {"rev-vdW-DF2_zero_point_change_to_the_top_eV": 0.0, "rev-vdW-DF2_prefactor_over_the_top_at_300_°C_per_s": "3.0e+13", "log10_rate_constant_per_s": {"rev-vdW-DF2": [11.3, 11.7, 12.0], "r²SCAN+rVV10": [10.4, 11.0, 11.4], "optB88-vdW": [11.3, 11.7, 12.0], "RPBE": [12.7, 12.9, 13.0], "range": [2.3, 1.9, 1.6], "range_without_RPBE": [0.9, 0.7, 0.6]}}, "backward": {"rev-vdW-DF2_zero_point_change_to_the_top_eV": -0.03, "rev-vdW-DF2_prefactor_over_the_top_at_300_°C_per_s": "3.1e+13", "log10_rate_constant_per_s": {"rev-vdW-DF2": [1.6, 3.8, 5.3], "r²SCAN+rVV10": [1.1, 3.3, 4.9], "optB88-vdW": [1.2, 3.4, 5.0], "RPBE": [0.5, 2.8, 4.5], "range": [1.1, 1.0, 0.8], "range_without_RPBE": [0.5, 0.5, 0.4]}}}, "in_rev-vdW-DF2": {"apart": {"Al(CH3CH(CH2)CH3)(Cp)*": "Al to 4 Al; C to 1 Al (×3)", "Al(CH3CH(CH2)CH3)*": "Al to 4 Al", "(Cp)*": "C to 1 Al (×3)"}, "along_the_path": {"top": {"eV_against_the_top_on_the_structures_mesh": 0.0, "parting_Al1–C15_Å": 2.38, "bonded": "Al to 3 Al; C to 1 Al (×2)"}, "after": {"eV_against_the_top_on_the_structures_mesh": -0.48, "parting_Al1–C15_Å": 3.31, "bonded": "Al to 4 Al; C to 1 Al (×2)"}}, "at_the_top": {"bonds_to_the_slab_Å": {"Al1–Al(s)": [2.55, 2.6, 3.1], "C19–Al(s)": [2.12], "C21–Al(s)": [2.21]}, "own_bonds_Å": {"Al1–C2": 2.01, "C2–C5": 1.54, "C5–C7": 1.53, "C5–C11": 1.53, "Al1–C15": 2.38, "C15–C17": 1.42, "C17–C19": 1.45, "C19–C21": 1.5, "C15–C23": 1.41, "C21–C23": 1.42}, "bader_charge_e": "not given, as its basins were doubtful", "work_function_eV": {"clean": 3.88, "with_it": 3.56}, "largest_move_of_a_slab_atom_Å": 0.36, "wavenumbers_cm-1": "80i 37 49 61 70 81 105 106 156 167 186 200 215 240 248 267 349 374 421 535 546 616 631 647 674 753 769 796 814 822 865 887 921 927 938 968 981 1035 1040 1044 1061 1135 1159 1172 1202 1248 1266 1269 1331 1341 1360 1373 1390 1403 1425 1432 1443 1447 2654 2899 2904 2919 2943 2944 2963 2982 2986 2994 3017 3106 3115 3127", "structure_Å": "Al1 0.00 0.00 2.05; C2 -1.46 -0.11 3.43; H3 -1.07 -0.11 4.46; H4 -1.97 -1.09 3.29; C5 -2.49 1.02 3.28; H6 -2.81 1.06 2.20; C7 -1.88 2.39 3.60; H8 -1.00 2.60 2.97; H9 -2.61 3.20 3.45; H10 -1.56 2.42 4.66; C11 -3.76 0.77 4.08; H12 -4.51 1.57 3.92; H13 -3.54 0.72 5.15; H14 -4.23 -0.19 3.79; C15 1.79 0.65 3.49; H16 0.99 0.69 4.24; C17 2.45 -0.51 3.03; H18 2.24 -1.53 3.34; C19 3.60 -0.12 2.23; H20 4.55 -0.63 2.51; C21 3.60 1.37 2.24; H22 4.53 1.94 2.21; C23 2.51 1.78 3.05; H24 2.24 2.82 3.25; Al(s) 0.46 1.51 -0.02; Al(s) -2.16 0.83 -0.01; Al(s) 0.90 -1.34 0.09; Al(s) 3.77 -0.75 0.21; Al(s) 3.14 2.02 0.17"}}, "notes": ["Whatever has over nine atoms other than H is in a wider cell than the rest. Each energy is taken against its own cell's clean slab.", "Another path has a saddle in rev-vdW-DF2, at +0.09 eV from this top."], "run_times": ["a search for a fragment's poses with the learned potential PET-MAD (168 atoms): 2,044 s on 16 vCPUs (AMD EPYC).", "a search for a step's saddles with the learned potential PET-MAD (168 atoms): 2,078 s on 16 vCPUs (Intel Xeon).", "rev-vdW-DF2 search for a saddle and its ends in our DFT code, with the learned potential PET-MAD choosing the steps, 3 runs (168 atoms): 286 to 4,528 s each on 16 vCPUs (AMD EPYC).", "rev-vdW-DF2 relaxation of a slab in our DFT code (144 atoms): 128 s on 16 vCPUs (Intel Xeon).", "rev-vdW-DF2 single point on a slab in our DFT code, with a search for lower electronic states, 2 runs (144 atoms): 99 to 707 s each on 16 vCPUs (AMD EPYC, Intel Xeon).", "r²SCAN+rVV10 single point on a slab in our DFT code, with a search for lower electronic states, 2 runs (144 to 168 atoms): 369 to 380 s each on 16 vCPUs (AMD EPYC, Intel Xeon).", "optB88-vdW single point on a slab in our DFT code, with a search for lower electronic states, 2 runs (144 to 168 atoms): 102 to 163 s each on 16 vCPUs (AMD EPYC, Intel Xeon).", "RPBE single point on a slab in our DFT code, with a search for lower electronic states, 2 runs (144 to 168 atoms): 76 to 187 s each on 16 vCPUs (AMD EPYC, Intel Xeon).", "searches for saddles and their ends with a learned potential, and not DFT (168 atoms): 33 s on one shared H100.", "rev-vdW-DF2 relaxation of a held top in our DFT code, with the learned potential PET-MAD choosing the steps (168 atoms): 149 s on 16 vCPUs (AMD EPYC).", "a run of our DFT code that needed more memory (168 atoms): 311 s on 16 vCPUs (AMD EPYC).", "rev-vdW-DF2 single point on a slab in our DFT code, with a search for lower electronic states (168 atoms): 539 s on 32 vCPUs (Intel Xeon).", "rev-vdW-DF2 force constants of an adsorbate by finite differences in our DFT code, 4 runs (168 atoms): 1,171 to 1,788 s each on 16 vCPUs (AMD EPYC)."]}